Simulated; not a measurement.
{"film": "amorphous InGaZnO₄", "defect": "two H in an oxygen vacancy", "method": "Plane-wave PAW DFT in our DFT code, at the one k-point (¼, ¼, ¼) and at the film's own fixed lattice. r²SCAN found the structures, with the middle of a smooth cutoff at 330 eV in the searches and then at 540 eV. HSE06, DD-PBE0 and HISS are single points at those structures, at 510 eV. DD-PBE0 has 1/ε∞ = 0.276 of exact exchange, by the film's calculated ε∞, and HISS is a double range-separated hybrid. An even number of electrons was relaxed without spin, and then tested for a lower magnetic state in r²SCAN, but in the hybrids only at saddles with a narrow gap. \"HSE06, relaxed\" is no single point, but has each structure converged again in HSE06. At each charge DFT relaxed starting structures about the site, and for a full shell that stayed there a learned potential proposed more. The lowest form at the site was taken, which needn't be the lowest in the cell. Where hops were searched, it then settled, step by step, into any lower minimum that it reaches with its electrons kept, either over less than 0.2 eV or, if that minimum is no hop away, by a way no higher than its lowest hop. Values are for the settled form unless they say otherwise. At charge 0 only forms with both H on metals were searched, and others may lie lower. At +2, which was searched less widely, the pair is H₂, or one H on metal with a hydroxyl near it. A formation energy has the Fermi level at the conduction edge, counts O from ½O₂ and H from ½H₂ at rest, and has Kumagai and Oba's correction for a charge's images. A level (q/q′) is the Fermi level at which those charges tie. Levels are counted from the same method's conduction edge in the perfect cell, with its atoms at rest, so a negative one is in the gap and a positive one in the band. A hop moves an O or H by over 1.5 Å to another site, or changes what an H is bonded to. It keeps any trapped electrons at every minimum and saddle on its way, and in r²SCAN has a barrier back of at least 0.15 eV. Its barrier is r²SCAN's highest saddle over the start, with no zero-point energy or correction for images. Where it has several, those within 0.1 eV of that one were tested too, and some lower ones, as where its prefactor is large. Its rate adds the waiting time over any of them that lengthens the wait by a quarter or more in some method. An untested one may still be the slowest. A rate is along that one way, and counts no time in any minimum but the start. A hop's end may fall further. A single hop may be undone, so these aren't the activation energies of diffusion. Rates are from harmonic transition-state theory with quantum modes and no thermal expansion, times Skodje and Truhlar's tunnelling factor for a parabolic barrier. A prefactor is one saddle's rate divided by exp(−barrier/kT), so it includes the zero-point energy, which the barrier leaves out. Every method's rate has r²SCAN's prefactor, in which any other mode within 15 cm⁻¹ of zero counts as 15. A site that has no such form, as one that traps nothing, has no value. A hop is a site's lowest of its sort in r²SCAN, even where the defect would sooner ionise. A site has no value where none of that sort was converged, and may have none where its search suggests a lower one, so those that have one needn't be typical. Nor has it one in a method in which the hop is shallow, with a filled level at its start or a counted saddle over the conduction edge or within 0.3 eV of it. Two sites of a cell that give the same values, as where they lead to one form, count once. Each quantity is over the sites that have it in all the methods shown, and a method that lacks over a fifth of its sites isn't shown. Sites are grouped by the metals about the vacant site, the hydroxyl's O or the hydride, and for a level about the O that was taken out.", "film's_making": "The film is modelled by 8 cubic, periodic and stoichiometric cells of 168 atoms, with no surface and no hydrogen of their own. A learned potential cooled each from a melt, at 10 K/ps from 1,900 to 700 K, at no pressure. r²SCAN relaxed the cells to zero pressure, though a cube keeps a shear stress of about 1 GPa, and aged them: it put a vacancy (neutral, and +2) or a proton at each O, or a hydride beside each metal atom, relaxed, undid that and relaxed again, and kept any form that was over 0.04 eV lower with no O–O or metal–metal bond. A wider search can still find lower ones. A sputtered or ALD film isn't made so, and its structure may differ.", "known_errors": {"levels": "At 34 sites r²SCAN's search was repeated with twice the effort and another seed. Of their 60 forms, 49 kept their energy within 0.05 eV. Seven came out lower, by up to 0.4 eV (about 30% of r²SCAN's gap), and four higher, by up to 0.75. Forms in five compositions were relaxed again in cells eight times as large, in r²SCAN at the lower cutoff and with no new search. Some bare vacancies then gave their electrons to the band, and fell by 0.4 to 1.5 eV (30% of r²SCAN's gap or more), so the small cell can hold forms that a film wouldn't. They were all three neutral ones whose filled level lay within 0.3 eV of the conduction edge, three of 13 from there to 0.7, and seven of nine at +1 within 0.6, but none of 13 deeper forms. With electrons kept at the defect, 39 levels moved by 0.05 eV (root mean square; 4% of that gap), and 81 formation energies by 0.06, but 20 others, in which more than five atoms move over 0.5 Å, by 0.18 (15%). At the same structures, 16 r²SCAN levels differed in VASP by 0.04 eV, and 40 formation energies by 0.07 (root mean squares; 3 and 5% of the gap). From each method's conduction edge, 29 levels lay on average 0.57 eV higher in r²SCAN than in the RPA with G₀W₀'s edge, and 0.40 higher in HSE06 (19 and 14% of G₀W₀'s gap). DD-PBE0's and HISS's differed from the RPA's by 2 and 5% of it (root mean squares), though their gaps are 17% wider.", "hops": "At 34 sites r²SCAN's search was repeated with twice the effort and another seed. Of their 50 lowest barriers, 37 stayed within 0.05 eV. The rest moved by a median of 24%, and three several-fold, mostly as the defect began in another form. At the full cutoff and with opposite finite differences, 12 hops' r²SCAN prefactors moved by 0.08 of a decade (root mean square; 20%), but the harmonic approximation itself wasn't tested. Converged again in cells eight times as large, in r²SCAN at the lower cutoff, 61 barriers moved by 0.10 eV (root mean square; 12% of their mean), and most where the defect rearranges the film widely. Nine more had saddles whose filled level lay over r²SCAN's conduction edge or within 0.3 eV of it, and at least four of those ionised. Even with their electrons kept at the defect, the nine fell by 25% on average (17% in HSE06 at those structures), and two by over 75%. At the same structures, 31 r²SCAN barriers differed in VASP by 0.05 eV (root mean square; 6%). Against the RPA at the same structures, 36 barriers of defects with H were on average 12% lower in r²SCAN, and 7 to 8% in HSE06 and DD-PBE0, while HISS's scattered by 12%. For 24 of bare vacancies, the root mean square difference was 5% in HSE06 and DD-PBE0, 10% in r²SCAN and 14% in HISS."}, "lab_check": {"levels": "We found no measured thermodynamic level or formation energy of this defect in an amorphous film, so those and their trends with composition are unchecked. HSE06's gap of amorphous InGaZnO₄ is 21% under measured ones, and DD-PBE0's and HISS's are 8 to 9% over.", "hops": "We found no measured barrier or rate that is known to be this defect's, so these values are unchecked. Models of films' anneals and transistors' drift that were built on like calculations have missed their tests against measurements."}, "density_g/cm³": 5.84, "sites": "16 in 8 cells, each chosen at random, apart from its cell's others", "of_which_are_in_a_lower_form_of_their_cell,_to_which_the_defect_led,_and_needn't_be_typical": 1, "mean_gap_eV": {"r²SCAN": 1.36, "HSE06": 2.48, "DD-PBE0": 3.43, "HISS": 3.38, "HSE06, relaxed": 2.53}, "sites_that_trap_no_further_electrons_in_r²SCAN,_which_alone_searched_them": 0, "other_sites_by_their_stable_charge_at_the_conduction_edge,_before_any_hop": {"r²SCAN": {"+2": 16}, "HSE06": {"+2": 16}, "DD-PBE0": {"+2": 11, "0": 5}, "HISS": {"+2": 12, "0": 4}, "HSE06, relaxed": {"+2": 14}}, "sites_whose_lowest_way_out_found_in_r²SCAN_is_to_ionise,_by_charge": {"0": 2}, "the level (+2/0) from the conduction edge, in eV": {"sites": 14, "mean": {"r²SCAN": 0.75, "HSE06": 0.58, "DD-PBE0": 0.18, "HISS": 0.22, "HSE06, relaxed": 0.55}, "standard_deviation": {"r²SCAN": 0.23, "HSE06": 0.22, "DD-PBE0": 0.23, "HISS": 0.23, "HSE06, relaxed": 0.22}, "least": {"r²SCAN": 0.32, "HSE06": 0.18, "DD-PBE0": -0.23, "HISS": -0.19, "HSE06, relaxed": 0.15}, "most": {"r²SCAN": 1.18, "HSE06": 0.99, "DD-PBE0": 0.59, "HISS": 0.64, "HSE06, relaxed": 0.94}}, "the level (+2/0) from the conduction edge once each charge has made the most downhill of its lowest few hops, if any, in eV": {"sites": 14, "mean": {"r²SCAN": 0.67, "HSE06": 0.49, "DD-PBE0": 0.1, "HISS": 0.18, "HSE06, relaxed": 0.46}, "standard_deviation": {"r²SCAN": 0.28, "HSE06": 0.28, "DD-PBE0": 0.27, "HISS": 0.25, "HSE06, relaxed": 0.28}, "least": {"r²SCAN": 0.03, "HSE06": -0.12, "DD-PBE0": -0.5, "HISS": -0.36, "HSE06, relaxed": -0.15}, "most": {"r²SCAN": 1.18, "HSE06": 0.99, "DD-PBE0": 0.59, "HISS": 0.64, "HSE06, relaxed": 0.94}}, "the formation energy at charge +2, in eV": {"sites": 15, "mean": {"r²SCAN": 2.44, "HSE06": 2.67, "DD-PBE0": 3.49, "HISS": 3.61, "HSE06, relaxed": 2.73}, "standard_deviation": {"r²SCAN": 0.4, "HSE06": 0.4, "DD-PBE0": 0.41, "HISS": 0.44, "HSE06, relaxed": 0.4}, "least": {"r²SCAN": 1.77, "HSE06": 2.05, "DD-PBE0": 2.86, "HISS": 2.94, "HSE06, relaxed": 2.1}, "most": {"r²SCAN": 3.11, "HSE06": 3.26, "DD-PBE0": 4.11, "HISS": 4.4, "HSE06, relaxed": 3.3}}, "the formation energy at charge 0, in eV": {"sites": 15, "mean": {"r²SCAN": 3.93, "HSE06": 3.81, "DD-PBE0": 3.82, "HISS": 4.03, "HSE06, relaxed": 3.81}, "standard_deviation": {"r²SCAN": 0.44, "HSE06": 0.46, "DD-PBE0": 0.46, "HISS": 0.49, "HSE06, relaxed": 0.46}, "least": {"r²SCAN": 2.97, "HSE06": 2.83, "DD-PBE0": 2.86, "HISS": 3.07, "HSE06, relaxed": 2.81}, "most": {"r²SCAN": 4.66, "HSE06": 4.58, "DD-PBE0": 4.61, "HISS": 4.86, "HSE06, relaxed": 4.58}}, "the energy of filling the same site's vacancy from H₂, from charge 0 to 0, for each H and with electrons at the conduction edge, in eV": {"sites": 14, "mean": {"r²SCAN": 0.14, "HSE06": 0.18, "DD-PBE0": 0.16, "HISS": 0.07, "HSE06, relaxed": 0.18}, "standard_deviation": {"r²SCAN": 0.16, "HSE06": 0.18, "DD-PBE0": 0.18, "HISS": 0.19, "HSE06, relaxed": 0.17}, "least": {"r²SCAN": -0.22, "HSE06": -0.2, "DD-PBE0": -0.23, "HISS": -0.33, "HSE06, relaxed": -0.2}, "most": {"r²SCAN": 0.35, "HSE06": 0.42, "DD-PBE0": 0.4, "HISS": 0.31, "HSE06, relaxed": 0.42}}, "the energy of filling the same site's vacancy from H₂, from charge +2 to 0, for each H and with electrons at the conduction edge, in eV": {"sites": 14, "mean": {"r²SCAN": 0.24, "HSE06": 0.07, "DD-PBE0": -0.35, "HISS": -0.36, "HSE06, relaxed": 0.04}, "standard_deviation": {"r²SCAN": 0.24, "HSE06": 0.23, "DD-PBE0": 0.23, "HISS": 0.24, "HSE06, relaxed": 0.23}, "least": {"r²SCAN": -0.07, "HSE06": -0.24, "DD-PBE0": -0.67, "HISS": -0.69, "HSE06, relaxed": -0.27}, "most": {"DD-PBE0": 0.09, "HISS": 0.04}}, "the barrier of the lowest hop found at charge 0 (from two H on metals to one H on metal and a hydroxyl), in eV": {"sites": 11, "mean": {"r²SCAN": 1.23, "HSE06": 1.3, "DD-PBE0": 1.34, "HISS": 1.54, "HSE06, relaxed": 1.3}, "standard_deviation": {"r²SCAN": 0.33, "HSE06": 0.32, "DD-PBE0": 0.32, "HISS": 0.34, "HSE06, relaxed": 0.32}, "least": {"r²SCAN": 0.53, "HSE06": 0.58, "DD-PBE0": 0.63, "HISS": 0.84, "HSE06, relaxed": 0.58}, "most": {"r²SCAN": 1.64, "HSE06": 1.65, "DD-PBE0": 1.68, "HISS": 1.9, "HSE06, relaxed": 1.65}}, "log10 of the rate per second of the lowest hop found at charge 0 (from two H on metals to one H on metal and a hydroxyl), at 100 °C": {"sites": 11, "mean": {"r²SCAN": -1.8, "HSE06": -2.7, "DD-PBE0": -3.3, "HISS": -6.0, "HSE06, relaxed": -2.7}, "standard_deviation": {"r²SCAN": 4.1, "HSE06": 4.0, "DD-PBE0": 4.0, "HISS": 4.1, "HSE06, relaxed": 3.9}}, "log10 of the rate per second of the lowest hop found at charge 0 (from two H on metals to one H on metal and a hydroxyl), at 250 °C": {"sites": 11, "mean": {"r²SCAN": 2.5, "HSE06": 1.9, "DD-PBE0": 1.4, "HISS": -0.5, "HSE06, relaxed": 1.9}, "standard_deviation": {"r²SCAN": 2.9, "HSE06": 2.8, "DD-PBE0": 2.8, "HISS": 2.9, "HSE06, relaxed": 2.8}}, "log10 of the rate per second of the lowest hop found at charge 0 (from two H on metals to one H on metal and a hydroxyl), at 400 °C": {"sites": 11, "mean": {"r²SCAN": 5.0, "HSE06": 4.5, "DD-PBE0": 4.2, "HISS": 2.7, "HSE06, relaxed": 4.5}, "standard_deviation": {"r²SCAN": 2.2, "HSE06": 2.1, "DD-PBE0": 2.1, "HISS": 2.2, "HSE06, relaxed": 2.1}}, "the barrier of the lowest hop found at charge 0 (H moves among the metals), in eV": {"sites": 13, "mean": {"r²SCAN": 0.76, "HSE06": 0.77, "DD-PBE0": 0.78, "HISS": 0.83, "HSE06, relaxed": 0.77}, "standard_deviation": {"r²SCAN": 0.44, "HSE06": 0.47, "DD-PBE0": 0.48, "HISS": 0.56, "HSE06, relaxed": 0.46}, "least": {"r²SCAN": 0.23, "HSE06": 0.19, "DD-PBE0": 0.19, "HISS": 0.14, "HSE06, relaxed": 0.19}, "most": {"r²SCAN": 1.72, "HSE06": 1.73, "DD-PBE0": 1.76, "HISS": 1.93, "HSE06, relaxed": 1.71}}, "log10 of the rate per second of the lowest hop found at charge 0 (H moves among the metals), at 100 °C": {"sites": 13, "mean": {"r²SCAN": 3.1, "HSE06": 3.0, "DD-PBE0": 2.8, "HISS": 2.1, "HSE06, relaxed": 2.9}, "standard_deviation": {"r²SCAN": 5.6, "HSE06": 5.9, "DD-PBE0": 6.1, "HISS": 7.1, "HSE06, relaxed": 5.8}}, "log10 of the rate per second of the lowest hop found at charge 0 (H moves among the metals), at 250 °C": {"sites": 13, "mean": {"r²SCAN": 6.0, "HSE06": 5.9, "DD-PBE0": 5.8, "HISS": 5.2, "HSE06, relaxed": 5.8}, "standard_deviation": {"r²SCAN": 3.9, "HSE06": 4.2, "DD-PBE0": 4.3, "HISS": 5.0, "HSE06, relaxed": 4.1}}, "log10 of the rate per second of the lowest hop found at charge 0 (H moves among the metals), at 400 °C": {"sites": 13, "mean": {"r²SCAN": 7.6, "HSE06": 7.5, "DD-PBE0": 7.4, "HISS": 7.0, "HSE06, relaxed": 7.5}, "standard_deviation": {"r²SCAN": 3.0, "HSE06": 3.2, "DD-PBE0": 3.3, "HISS": 3.8, "HSE06, relaxed": 3.1}}, "the barrier of the lowest hop found at charge 0 (from two H on metals to H₂), in eV": {"sites": 13, "mean": {"HSE06": 1.31, "DD-PBE0": 1.36, "HISS": 1.49, "HSE06, relaxed": 1.31}, "standard_deviation": {"HSE06": 0.17, "DD-PBE0": 0.17, "HISS": 0.19, "HSE06, relaxed": 0.17}, "least": {"HSE06": 0.99, "DD-PBE0": 1.05, "HISS": 1.25, "HSE06, relaxed": 0.99}, "most": {"HSE06": 1.61, "DD-PBE0": 1.66, "HISS": 1.8, "HSE06, relaxed": 1.61}, "note": "In r²SCAN the hop is shallow at 3 of them, where a larger cell would probably lower its barrier."}, "log10 of the rate per second of the lowest hop found at charge 0 (from two H on metals to H₂), at 100 °C": {"sites": 13, "mean": {"HSE06": -3.8, "DD-PBE0": -4.4, "HISS": -6.2, "HSE06, relaxed": -3.8}, "standard_deviation": {"HSE06": 2.9, "DD-PBE0": 2.9, "HISS": 3.1, "HSE06, relaxed": 2.9}}, "log10 of the rate per second of the lowest hop found at charge 0 (from two H on metals to H₂), at 250 °C": {"sites": 13, "mean": {"HSE06": 1.1, "DD-PBE0": 0.6, "HISS": -0.7, "HSE06, relaxed": 1.1}, "standard_deviation": {"HSE06": 2.2, "DD-PBE0": 2.2, "HISS": 2.3, "HSE06, relaxed": 2.2}}, "log10 of the rate per second of the lowest hop found at charge 0 (from two H on metals to H₂), at 400 °C": {"sites": 13, "mean": {"HSE06": 3.8, "DD-PBE0": 3.4, "HISS": 2.4, "HSE06, relaxed": 3.8}, "standard_deviation": {"HSE06": 1.8, "DD-PBE0": 1.8, "HISS": 1.9, "HSE06, relaxed": 1.8}}}